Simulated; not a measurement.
{"material": "amorphous SiO₂/largely crystalline HfO₂ with an oxide layer of 75% Zr and 25% La", "family": "dipole layers between amorphous silica and largely crystalline hafnia", "design": {"dopant": "La", "codopant": "Zr", "share": 75}, "added_cations_1e14_per_cm2": {"La": 1.81, "Zr": 5.44}, "method": "Learned potentials made this structure. NEP89 quenched the two films, and PET-MAD relaxed them, and then, with every mass set to 25 u, melted the middle of the stack at 5000 K, held it at 3200 K for 4.5 ps, cooled it to 1400 K in 9 ps and then to 100 K, and relaxed it. r²SCAN at 500 eV (PAW, Γ point, dipole correction) then relaxed it for up to 12 steps, towards 0.12 eV/Å. Atoms tagged 0 stayed where the potentials put them, and those tagged 2 moved as one body. The undoped stacks' and crystalline oxides' values were calculated beforehand in the DFT code, with the same PAW files. A threshold shift is the vacuum step of a blank, which is the same stack with a layer of HfO₂, less this stack's.", "check_against_measurements": "This method missed its check: for six elements, differences between mean shifts were 0.32 V off, where 0.25 was allowed and predicting no change gives 0.44. That supports a large change's direction, and not its size. The other quantities are unchecked. No measured shift was compared for Zr.", "limits": "There is no silicon channel, gate metal or fixed charge, and the layer was put at the interface by hand. The potentials have no explicit long-range electrostatics. PET-MAD's energies favour large dipoles more than r²SCAN's do, so it probably exaggerates differences between layers. The slab's free faces can set its gap. The melt's height is fixed by an assumed volume for each oxide, which the added thickness mostly repeats.", "note": "This is one small glass. Its step scatters from glass to glass by 0.6 to 1.2 V, depending on the layer, so only the mean of many is a prediction. A state's shares are as the DFT code divides it among the atoms, and another division would give other shares.", "zero_of_the_shifts": "The blank only adds HfO₂ to HfO₂, which should shift nothing, yet its vacuum step lies 0.26 ± 0.05 V from that of the stack with no layer, for an unknown cause. So the zero of these shifts is unsure by about that much, and those from the blank were mostly more negative than the measured ones. This layer's mean shift is negative from the blank and positive from the stack with no layer, so the calculation doesn't show which way it moves a threshold.", "threshold_shift_of_all_cells_V": {"mean": -0.254, "standard_error": 0.067, "cells": 128, "mean_from_the_stack_with_no_layer": 0.01}, "r2SCAN": {"vacuum_step_hafnia_less_silica_eV": -2.103, "slab_gap_eV": 4.117, "highest_filled_state_shares": {"O": 0.95, "Si": 0.03, "Hf": 0.0, "Zr": 0.01, "La": 0.01}, "lowest_empty_state_shares": {"O": 0.36, "Si": 0.0, "Hf": 0.15, "Zr": 0.48, "La": 0.01}, "threshold_shift_V": 0.602, "largest_force_left_eV_per_angstrom": 0.109, "dopants": {"La": {"effective_coordination_number": 6.96, "oxygen_bond_angstrom": 2.5, "share_of_its_oxygens_on_Si": 0.67, "share_of_its_oxygens_on_Hf": 0.53}, "Zr": {"effective_coordination_number": 5.27, "oxygen_bond_angstrom": 2.068, "share_of_its_oxygens_on_Si": 0.5, "share_of_its_oxygens_on_Hf": 0.42}}, "Si_O_Si_bridges": 40, "oxygens_on_one_Si": 17, "O_O_bonds": 0}, "structure_from_the_learned_potentials": {"cell_angstrom": [10.5, 10.5, 29.0], "elements": "O Si O O O O Si O O O Si O O O Si O O Si O Si O Si O O O Si O Si Si O Si Si O O O O Si O O O O O Si O O O O O Si Si Si Si O O O O O O O O Si O O Si Si Si O O Si O Si O O Hf O Hf Hf Hf Hf O Hf O Hf Hf O O Hf O Hf O Hf O Hf O O Hf O O O Hf O Hf O O O O O O O O O O Hf O O O O O O O O O O O Hf Hf Hf O Hf O O Hf O O O O Hf O Hf O Hf O O O O O O O Zr O La O Zr O Zr O Zr O La Zr Zr O O O O O O", "tags": "01010000100110100100010101110100001000111101111011010101101111101001001111221122122112121211222211111221222112212122211112221221111212111222212111111111111111111111111", "positions_angstrom": [[2.121, 7.28, 5.159], [6.796, 9.044, 9.751], [10.264, 1.556, 7.894], [4.454, 2.406, 13.181], [2.691, 8.242, 7.648], [8.355, 8.876, 6.713], [4.831, 10.38, 6.042], [0.05, 10.174, 5.933], [0.276, 7.318, 14.768], [6.27, 8.581, 8.281], [0.687, 0.964, 6.67], [5.392, 9.271, 10.561], [1.269, 2.407, 9.966], [10.127, 7.461, 5.53], [0.408, 7.519, 13.129], [0.096, 8.623, 7.946], [5.405, 4.219, 6.308], [4.863, 5.557, 10.164], [1.073, 3.748, 7.498], [0.381, 2.865, 8.653], [3.674, 9.359, 5.464], [7.707, 0.852, 11.232], [3.021, 3.514, 5.635], [1.102, 9.023, 16.92], [0.8, 4.905, 5.175], [3.407, 5.132, 14.971], [4.339, 4.79, 16.311], [4.025, 3.744, 12.372], [0.868, 6.426, 5.742], [4.819, 4.111, 10.979], [1.425, 3.586, 5.923], [3.498, 0.993, 8.265], [4.831, 1.484, 5.568], [4.603, 10.494, 7.635], [7.63, 10.429, 9.878], [6.742, 6.724, 6.551], [9.913, 8.779, 6.483], [4.023, 2.496, 7.867], [6.16, 1.205, 11.575], [1.714, 6.784, 12.366], [5.857, 10.021, 13.787], [7.683, 0.952, 16.336], [6.857, 8.356, 6.795], [3.32, 6.109, 10.251], [3.058, 8.629, 11.122], [9.709, 3.816, 9.266], [5.678, 6.509, 11.179], [1.055, 6.288, 7.361], [2.319, 7.183, 10.908], [9.11, 3.651, 10.778], [1.317, 7.613, 8.251], [6.738, 7.326, 15.4], [0.813, 2.128, 5.52], [7.514, 6.151, 16.243], [2.126, 0.716, 7.412], [3.403, 0.551, 9.812], [10.371, 3.624, 11.816], [6.137, 9.443, 5.799], [8.384, 0.189, 12.551], [1.168, 7.368, 9.819], [3.977, 9.978, 10.869], [9.849, 10.076, 14.991], [4.206, 4.944, 13.527], [5.452, 5.758, 6.922], [5.41, 1.022, 13.01], [3.242, 7.932, 6.13], [4.287, 6.706, 6.315], [7.738, 7.946, 10.444], [4.372, 2.923, 6.324], [5.309, 5.519, 8.528], [1.208, 2.725, 11.609], [4.02, 0.08, 12.366], [4.335, 4.52, 20.006], [7.874, 5.789, 18.308], [2.615, 3.39, 21.82], [4.365, 4.805, 22.306], [4.486, 5.678, 18.344], [9.585, 3.077, 19.712], [4.365, 10.052, 22.32], [6.12, 5.917, 22.026], [6.158, 3.145, 19.751], [9.614, 3.387, 21.824], [0.865, 4.802, 22.306], [2.709, 8.338, 19.678], [2.233, 4.014, 18.06], [2.615, 0.665, 22.024], [9.636, 8.393, 19.678], [4.364, 8.678, 23.791], [7.83, 0.547, 18.374], [7.861, 3.429, 23.779], [2.92, 8.283, 16.274], [2.828, 9.511, 14.743], [9.616, 2.136, 23.408], [2.614, 8.638, 21.836], [4.362, 3.433, 23.777], [0.866, 10.05, 22.32], [0.744, 9.082, 12.884], [6.258, 4.384, 18.123], [4.372, 1.988, 19.931], [0.848, 5.669, 18.541], [4.342, 9.78, 20.204], [7.867, 4.802, 22.31], [0.865, 6.236, 23.837], [7.961, 7.233, 19.769], [4.366, 0.994, 23.836], [6.112, 3.392, 21.822], [6.113, 8.64, 21.836], [2.535, 1.369, 18.33], [7.839, 4.542, 20.142], [0.866, 0.992, 23.838], [0.868, 3.431, 23.777], [7.936, 9.745, 20.172], [2.616, 7.383, 23.415], [2.242, 4.012, 15.052], [7.871, 6.236, 23.84], [9.615, 0.659, 22.028], [6.117, 0.665, 22.026], [0.912, 9.737, 19.879], [6.053, 6.894, 18.265], [7.873, 1.975, 19.935], [2.639, 6.729, 17.936], [9.616, 5.915, 22.022], [9.613, 8.636, 21.835], [4.365, 6.238, 23.835], [4.498, 0.548, 18.445], [7.864, 10.05, 22.322], [6.116, 2.14, 23.407], [6.71, 7.032, 13.761], [2.512, 2.92, 19.8], [9.366, 9.594, 18.012], [4.288, 1.672, 16.463], [2.616, 2.141, 23.406], [3.434, 9.294, 17.955], [2.614, 5.917, 22.021], [0.907, 7.196, 19.873], [9.62, 4.504, 18.22], [6.117, 8.362, 19.719], [7.866, 0.991, 23.841], [9.617, 7.383, 23.415], [0.866, 8.678, 23.791], [6.117, 7.386, 23.417], [0.887, 4.517, 20.19], [7.861, 8.677, 23.793], [4.31, 7.192, 19.922], [2.475, 3.649, 11.965], [5.19, 7.799, 15.709], [7.77, 8.624, 15.562], [9.616, 1.664, 18.129], [1.142, 0.081, 14.077], [8.449, 2.196, 10.799], [6.224, 2.88, 16.008], [1.232, 1.234, 16.056], [7.782, 0.04, 14.505], [1.185, 1.468, 12.648], [0.68, 0.434, 18.108], [6.149, 1.794, 18.193], [7.678, 6.605, 11.867], [0.772, 1.947, 19.963], [4.52, 8.133, 13.326], [9.8, 8.346, 16.154], [2.56, 2.63, 16.46], [6.619, 1.739, 14.071], [9.523, 7.009, 12.532], [9.766, 6.994, 17.886], [6.158, 9.753, 18.276], [8.088, 4.813, 11.176], [2.949, 6.674, 15.014]]}, "structure_after_r2SCAN": {"cell_angstrom": [10.5, 10.5, 29.0], "elements": "O Si O O O O Si O O O Si O O O Si O O Si O Si O Si O O O Si O Si Si O Si Si O O O O Si O O O O O Si O O O O O Si Si Si Si O O O O O O O O Si O O Si Si Si O O Si O Si O O Hf O Hf Hf Hf Hf O Hf O Hf Hf O O Hf O Hf O Hf O Hf O O Hf O O O Hf O Hf O O O O O O O O O O Hf O O O O O O O O O O O Hf Hf Hf O Hf O O Hf O O O O Hf O Hf O Hf O O O O O O O Zr O La O Zr O Zr O Zr O La Zr Zr O O O O O O", "tags": "01010000100110100100010101110100001000111101111011010101101111101001001111221122122112121211222211111221222112212122211112221221111212111222212111111111111111111111111", "positions_angstrom": [[2.121, 7.28, 5.159], [6.87, 9.072, 9.691], [10.264, 1.556, 7.894], [4.549, 2.416, 13.076], [2.691, 8.242, 7.648], [8.355, 8.876, 6.713], [4.831, 10.38, 6.042], [0.05, 10.174, 5.933], [0.494, 7.347, 14.635], [6.27, 8.581, 8.281], [0.687, 0.964, 6.67], [5.5, 9.29, 10.569], [1.322, 2.424, 9.914], [10.127, 7.461, 5.53], [0.555, 7.52, 13.0], [0.096, 8.623, 7.946], [5.405, 4.219, 6.308], [4.946, 5.559, 10.131], [1.073, 3.748, 7.498], [0.381, 2.865, 8.653], [3.674, 9.359, 5.464], [7.768, 0.874, 11.057], [3.021, 3.514, 5.635], [1.338, 9.119, 16.67], [0.8, 4.905, 5.175], [3.622, 5.224, 14.727], [4.591, 4.881, 16.027], [4.149, 3.742, 12.231], [0.868, 6.426, 5.742], [4.955, 4.079, 10.858], [1.425, 3.586, 5.923], [3.498, 0.993, 8.265], [4.831, 1.484, 5.568], [4.603, 10.494, 7.635], [7.679, 10.471, 9.701], [6.742, 6.724, 6.551], [9.913, 8.779, 6.483], [4.023, 2.496, 7.867], [6.217, 1.223, 11.4], [1.846, 6.75, 12.298], [5.996, 10.092, 13.666], [7.979, 1.151, 16.034], [6.857, 8.356, 6.795], [3.405, 6.088, 10.228], [3.166, 8.614, 11.015], [9.756, 3.872, 9.25], [5.779, 6.525, 11.121], [1.055, 6.288, 7.361], [2.41, 7.171, 10.842], [9.182, 3.676, 10.755], [1.317, 7.613, 8.251], [6.945, 7.417, 15.223], [0.813, 2.128, 5.52], [7.767, 6.219, 15.972], [2.126, 0.716, 7.412], [3.421, 0.562, 9.807], [10.451, 3.651, 11.784], [6.137, 9.443, 5.799], [8.467, 0.148, 12.326], [1.208, 7.351, 9.816], [4.056, 9.982, 10.802], [10.028, 10.146, 14.754], [4.423, 4.976, 13.313], [5.452, 5.758, 6.922], [5.52, 1.044, 12.866], [3.242, 7.932, 6.13], [4.287, 6.706, 6.315], [7.862, 7.997, 10.342], [4.372, 2.923, 6.324], [5.309, 5.519, 8.528], [1.305, 2.788, 11.525], [4.105, 0.101, 12.285], [4.626, 4.665, 19.665], [8.175, 5.921, 18.034], [2.912, 3.538, 21.47], [4.663, 4.953, 21.956], [4.801, 5.834, 18.019], [9.888, 3.197, 19.368], [4.662, 10.2, 21.969], [6.417, 6.065, 21.676], [6.436, 3.281, 19.409], [9.911, 3.535, 21.474], [1.162, 4.95, 21.956], [2.992, 8.474, 19.355], [2.483, 4.113, 17.722], [2.912, 0.813, 21.673], [9.925, 8.518, 19.369], [4.661, 8.826, 23.441], [8.115, 0.706, 18.051], [8.158, 3.577, 23.429], [3.149, 8.355, 16.02], [3.032, 9.534, 14.481], [9.913, 2.284, 23.058], [2.912, 8.786, 21.486], [4.659, 3.581, 23.427], [1.163, 10.198, 21.969], [0.863, 9.076, 12.675], [6.54, 4.529, 17.797], [4.657, 2.129, 19.586], [1.132, 5.786, 18.205], [4.638, 9.926, 19.865], [8.164, 4.95, 21.959], [1.162, 6.384, 23.487], [8.25, 7.378, 19.489], [4.663, 1.142, 23.486], [6.41, 3.54, 21.472], [6.41, 8.788, 21.486], [2.807, 1.492, 18.01], [8.132, 4.681, 19.806], [1.163, 1.14, 23.488], [1.165, 3.579, 23.427], [8.214, 9.896, 19.84], [2.913, 7.531, 23.065], [2.42, 4.15, 14.82], [8.168, 6.384, 23.49], [9.912, 0.807, 21.678], [6.414, 0.813, 21.676], [1.198, 9.869, 19.584], [6.377, 7.04, 17.975], [8.162, 2.124, 19.605], [2.919, 6.829, 17.618], [9.914, 6.063, 21.672], [9.911, 8.784, 21.485], [4.662, 6.386, 23.485], [4.779, 0.695, 18.092], [8.161, 10.198, 21.971], [6.413, 2.288, 23.057], [6.9, 7.119, 13.593], [2.791, 3.046, 19.46], [9.627, 9.727, 17.716], [4.556, 1.781, 16.154], [2.913, 2.289, 23.055], [3.706, 9.432, 17.639], [2.911, 6.065, 21.671], [1.2, 7.321, 19.535], [9.914, 4.621, 17.882], [6.408, 8.527, 19.383], [8.163, 1.139, 23.491], [9.914, 7.531, 23.065], [1.163, 8.826, 23.441], [6.414, 7.534, 23.067], [1.185, 4.656, 19.85], [8.158, 8.825, 23.443], [4.598, 7.339, 19.576], [2.589, 3.697, 11.851], [5.395, 7.84, 15.551], [7.948, 8.728, 15.383], [9.921, 1.788, 17.808], [1.349, 0.072, 13.85], [8.54, 2.217, 10.712], [6.499, 3.048, 15.682], [1.503, 1.282, 15.762], [7.956, 0.117, 14.278], [1.326, 1.505, 12.509], [0.967, 0.532, 17.785], [6.434, 1.943, 17.863], [7.822, 6.648, 11.75], [1.06, 2.076, 19.657], [4.73, 8.126, 13.103], [9.994, 8.458, 15.927], [2.808, 2.707, 16.138], [6.8, 1.814, 13.806], [9.661, 6.988, 12.435], [10.011, 7.115, 17.621], [6.445, 9.905, 17.932], [8.134, 4.799, 11.18], [3.203, 6.77, 14.726]]}, "run_times": ["melt and quench of 2 cells with the learned potential PET-MAD, 64 runs (167 atoms): 2,457 to 5,868 s each on 4 vCPUs (AMD EPYC, Intel Xeon).", "r²SCAN relaxation, 128 runs (167 atoms): 83 to 925 s each on 16 vCPUs (AMD EPYC, Intel Xeon).", "HSE06 single point, 4 runs (167 atoms): 431 to 597 s each on 16 vCPUs (AMD EPYC)."]}